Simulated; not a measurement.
{"material": "amorphous SiO₂/largely crystalline HfO₂ with an oxide layer of 75% Be and 25% Sr", "family": "dipole layers between amorphous silica and largely crystalline hafnia", "design": {"dopant": "Be", "codopant": "Sr", "share": 25}, "added_cations_1e14_per_cm2": {"Be": 5.44, "Sr": 1.81}, "method": "Learned potentials made this structure. NEP89 quenched the two films, and PET-MAD relaxed them, and then, with every mass set to 25 u, melted the middle of the stack at 5000 K, held it at 3200 K for 4.5 ps, cooled it to 1400 K in 9 ps and then to 100 K, and relaxed it. r²SCAN at 500 eV (PAW, Γ point, dipole correction) then relaxed it for up to 12 steps, towards 0.12 eV/Å. Atoms tagged 0 stayed where the potentials put them, and those tagged 2 moved as one body. The undoped stacks' and crystalline oxides' values were calculated beforehand in the DFT code, with the same PAW files. A threshold shift is the vacuum step of a blank, which is the same stack with a layer of HfO₂, less this stack's.", "check_against_measurements": "This method missed its check: for six elements, differences between mean shifts were 0.32 V off, where 0.25 was allowed and predicting no change gives 0.44. That supports a large change's direction, and not its size. The other quantities are unchecked. No measured shift was compared for Be. Measured with Sr alone, in other stacks: the most negative of five caps of unknown dose (Kirsch et al., Applied Physics Letters, 2008), whose shifts were 0.25 to 0.6 V in size (Sivasubramani et al., VLSI Symposium 2007).", "limits": "There is no silicon channel, gate metal or fixed charge, and the layer was put at the interface by hand. The potentials have no explicit long-range electrostatics. PET-MAD's energies favour large dipoles more than r²SCAN's do, so it probably exaggerates differences between layers. The slab's free faces can set its gap. The melt's height is fixed by an assumed volume for each oxide, which the added thickness mostly repeats.", "note": "This is one small glass. Its step scatters from glass to glass by 0.6 to 1.2 V, depending on the layer, so only the mean of many is a prediction. A state's shares are as the DFT code divides it among the atoms, and another division would give other shares.", "zero_of_the_shifts": "The blank only adds HfO₂ to HfO₂, which should shift nothing, yet its vacuum step lies 0.26 ± 0.05 V from that of the stack with no layer, for an unknown cause. So the zero of these shifts is unsure by about that much, and those from the blank were mostly more negative than the measured ones.", "threshold_shift_of_all_cells_V": {"mean": -0.321, "standard_error": 0.072, "cells": 128, "mean_from_the_stack_with_no_layer": -0.056}, "r2SCAN": {"vacuum_step_hafnia_less_silica_eV": -1.012, "slab_gap_eV": 4.437, "highest_filled_state_shares": {"O": 0.95, "Si": 0.0, "Hf": 0.03, "Sr": 0.01, "Be": 0.01}, "lowest_empty_state_shares": {"O": 0.4, "Si": 0.0, "Hf": 0.59, "Sr": 0.0, "Be": 0.0}, "threshold_shift_V": -0.829, "largest_force_left_eV_per_angstrom": 0.086, "dopants": {"Be": {"effective_coordination_number": 3.01, "oxygen_bond_angstrom": 1.558, "share_of_its_oxygens_on_Si": 0.56, "share_of_its_oxygens_on_Hf": 0.5}, "Sr": {"effective_coordination_number": 4.84, "oxygen_bond_angstrom": 2.531, "share_of_its_oxygens_on_Si": 0.45, "share_of_its_oxygens_on_Hf": 0.64}}, "Si_O_Si_bridges": 43, "oxygens_on_one_Si": 11, "O_O_bonds": 0}, "structure_from_the_learned_potentials": {"cell_angstrom": [10.5, 10.5, 28.0], "elements": "O Si O Si O O Si Si O Si O Si O O O O Si O O O O Si Si O O O Si O O O O O Si O O O O Si O O O O Si O O Si Si Si O O O Si O O Si O O O O O O Si Si O O O O O Si Si Si Si O Hf O O Hf O O O Hf Hf O O O Hf O Hf O Hf O O Hf O O O O Hf O O O O O Hf Hf O O Hf Hf O O Hf Hf O Hf O O Hf O O O O O O O O Hf O Hf O Hf O O O O O O Hf O O O Hf Hf Hf O Sr O O Be Be O Be Sr O O Be Be Be O O", "tags": "0011100001111100010101111001100101010111011010111111001101100000000000111122222221121211112122221211111121212222222221211112222111221212111121111111111111111111", "positions_angstrom": [[10.264, 2.8, 5.479], [2.263, 7.018, 7.023], [4.497, 5.277, 15.491], [1.683, 0.304, 15.307], [4.17, 7.488, 10.769], [3.798, 2.827, 8.268], [10.419, 5.594, 7.519], [8.931, 3.667, 5.988], [3.517, 6.931, 6.02], [4.974, 8.509, 11.771], [4.128, 1.065, 10.054], [3.54, 2.559, 9.848], [7.538, 3.815, 11.074], [5.67, 9.659, 10.86], [2.628, 7.058, 8.604], [5.298, 7.05, 7.844], [6.586, 6.3, 8.436], [8.057, 1.654, 12.31], [7.691, 7.498, 8.501], [8.786, 6.307, 10.578], [1.378, 5.684, 6.84], [9.548, 1.459, 15.918], [2.861, 8.602, 13.923], [9.207, 2.279, 9.905], [0.898, 0.059, 11.076], [4.754, 1.205, 6.327], [3.985, 2.627, 6.664], [6.705, 1.481, 10.055], [2.195, 0.366, 16.977], [5.816, 10.239, 8.298], [1.142, 0.468, 6.109], [5.835, 2.947, 16.959], [9.658, 3.0, 8.549], [1.99, 4.093, 12.868], [2.437, 2.69, 6.116], [9.844, 10.19, 13.171], [10.167, 6.987, 8.295], [7.478, 5.446, 11.087], [4.119, 3.617, 11.036], [5.21, 7.814, 16.726], [7.506, 3.908, 5.202], [1.579, 8.175, 10.546], [5.579, 0.347, 9.8], [3.308, 9.922, 7.419], [1.352, 8.809, 13.196], [5.055, 7.336, 6.257], [0.659, 9.374, 9.973], [9.052, 7.419, 9.397], [6.355, 5.787, 9.957], [9.281, 2.738, 16.916], [9.607, 8.826, 9.984], [2.543, 4.144, 11.362], [1.452, 8.335, 6.515], [1.031, 9.946, 8.516], [2.715, 7.082, 10.198], [2.001, 2.953, 10.325], [5.306, 8.948, 6.033], [2.306, 5.636, 10.797], [7.193, 5.658, 12.658], [5.923, 6.235, 5.391], [10.247, 4.506, 8.701], [1.723, 9.815, 7.094], [6.281, 4.722, 5.963], [6.855, 5.044, 7.452], [4.933, 3.802, 6.035], [8.547, 2.899, 7.371], [9.44, 5.187, 6.298], [0.447, 2.175, 7.964], [0.943, 2.064, 6.394], [4.836, 10.209, 6.992], [0.893, 10.336, 12.664], [7.889, 2.249, 10.833], [8.433, 1.235, 14.791], [9.065, 6.169, 15.384], [0.564, 6.39, 22.735], [0.559, 8.832, 22.797], [9.313, 2.444, 22.374], [2.309, 6.439, 20.776], [4.059, 6.389, 22.733], [2.31, 1.192, 20.792], [2.31, 7.685, 22.365], [0.702, 4.114, 17.297], [9.455, 7.788, 16.847], [9.31, 9.164, 20.983], [2.906, 7.129, 14.486], [5.812, 2.444, 22.374], [4.144, 2.6, 18.852], [4.192, 4.167, 17.352], [7.571, 0.144, 19.158], [2.282, 6.763, 18.68], [5.807, 6.443, 20.776], [2.167, 8.266, 17.275], [0.563, 5.027, 21.258], [2.31, 3.91, 20.977], [7.561, 8.832, 22.798], [0.561, 3.589, 22.793], [7.609, 5.296, 19.175], [9.31, 7.688, 22.367], [7.465, 7.873, 18.615], [3.92, 0.072, 19.068], [7.045, 6.903, 15.051], [4.051, 5.35, 19.028], [0.542, 2.569, 18.711], [9.127, 6.765, 18.719], [4.061, 10.278, 21.274], [4.031, 7.944, 18.954], [9.313, 6.44, 20.78], [0.405, 9.181, 17.51], [7.562, 10.28, 21.277], [5.812, 3.914, 20.979], [7.562, 1.147, 22.751], [2.311, 2.442, 22.375], [0.561, 10.279, 21.275], [9.314, 3.91, 20.975], [7.564, 5.026, 21.256], [0.564, 1.145, 22.751], [4.059, 8.83, 22.795], [9.215, 1.406, 18.78], [4.062, 1.144, 22.75], [0.808, 5.207, 19.016], [2.4, 5.627, 16.916], [0.332, 4.798, 15.172], [0.498, 0.009, 19.109], [5.812, 9.168, 20.987], [7.564, 3.589, 22.789], [5.811, 1.196, 20.792], [5.81, 7.686, 22.365], [0.418, 7.761, 18.994], [5.829, 1.386, 18.591], [0.534, 9.575, 15.432], [4.06, 5.026, 21.258], [2.31, 9.165, 20.984], [9.355, 0.242, 17.044], [9.312, 1.191, 20.794], [5.544, 0.104, 17.073], [7.559, 6.392, 22.729], [9.648, 7.481, 14.109], [2.365, 1.592, 18.652], [7.898, 4.451, 15.379], [6.078, 5.529, 17.256], [4.06, 3.587, 22.791], [7.55, 4.071, 17.383], [3.947, 9.339, 17.345], [5.755, 6.874, 18.723], [3.078, 9.721, 15.131], [7.362, 9.163, 16.396], [9.353, 5.304, 17.314], [7.564, 2.605, 18.816], [6.83, 6.927, 13.49], [8.772, 0.797, 13.343], [2.465, 3.09, 17.082], [1.139, 4.44, 13.997], [6.607, 3.494, 13.766], [0.602, 1.639, 15.532], [3.814, 9.106, 12.728], [3.191, 6.103, 15.554], [10.428, 8.768, 14.132], [5.704, 6.41, 15.918], [1.784, 0.763, 13.637], [6.108, 7.955, 12.71]]}, "structure_after_r2SCAN": {"cell_angstrom": [10.5, 10.5, 28.0], "elements": "O Si O Si O O Si Si O Si O Si O O O O Si O O O O Si Si O O O Si O O O O O Si O O O O Si O O O O Si O O Si Si Si O O O Si O O Si O O O O O O Si Si O O O O O Si Si Si Si O Hf O O Hf O O O Hf Hf O O O Hf O Hf O Hf O O Hf O O O O Hf O O O O O Hf Hf O O Hf Hf O O Hf Hf O Hf O O Hf O O O O O O O O Hf O Hf O Hf O O O O O O Hf O O O Hf Hf Hf O Sr O O Be Be O Be Sr O O Be Be Be O O", "tags": "0011100001111100010101111001100101010111011010111111001101100000000000111122222221121211112122221211111121212222222221211112222111221212111121111111111111111111", "positions_angstrom": [[10.264, 2.8, 5.479], [2.263, 7.018, 7.023], [4.34, 5.41, 15.401], [1.562, 0.428, 15.222], [4.146, 7.599, 10.716], [3.798, 2.827, 8.268], [10.419, 5.594, 7.519], [8.931, 3.667, 5.988], [3.517, 6.931, 6.02], [4.947, 8.595, 11.73], [4.066, 1.066, 10.039], [3.508, 2.574, 9.841], [7.578, 3.863, 11.017], [5.686, 9.759, 10.874], [2.628, 7.058, 8.604], [5.298, 7.05, 7.844], [6.586, 6.3, 8.436], [7.923, 1.649, 12.207], [7.691, 7.498, 8.501], [8.785, 6.337, 10.581], [1.378, 5.684, 6.84], [9.415, 1.588, 15.816], [2.781, 8.725, 13.849], [9.187, 2.256, 9.883], [0.86, 0.133, 11.006], [4.754, 1.205, 6.327], [3.985, 2.627, 6.664], [6.616, 1.604, 9.942], [2.074, 0.521, 16.866], [5.816, 10.239, 8.298], [1.142, 0.468, 6.109], [5.694, 3.067, 16.854], [9.658, 3.0, 8.549], [1.883, 4.098, 12.813], [2.437, 2.69, 6.116], [9.767, 10.307, 13.082], [10.167, 6.987, 8.295], [7.472, 5.482, 11.079], [4.084, 3.623, 11.035], [5.054, 7.93, 16.611], [7.506, 3.908, 5.202], [1.546, 8.2, 10.538], [5.544, 0.402, 9.772], [3.308, 9.922, 7.419], [1.286, 8.938, 13.109], [5.055, 7.336, 6.257], [0.631, 9.397, 9.964], [9.051, 7.435, 9.39], [6.337, 5.81, 9.958], [9.14, 2.856, 16.814], [9.585, 8.854, 9.964], [2.51, 4.171, 11.336], [1.452, 8.335, 6.515], [1.031, 9.946, 8.516], [2.699, 7.127, 10.193], [1.968, 3.0, 10.278], [5.306, 8.948, 6.033], [2.328, 5.683, 10.814], [7.164, 5.671, 12.647], [5.923, 6.235, 5.391], [10.247, 4.506, 8.701], [1.723, 9.815, 7.094], [6.281, 4.722, 5.963], [6.855, 5.044, 7.452], [4.933, 3.802, 6.035], [8.547, 2.899, 7.371], [9.44, 5.187, 6.298], [0.447, 2.175, 7.964], [0.943, 2.064, 6.394], [4.836, 10.209, 6.992], [0.815, 10.458, 12.595], [7.828, 2.29, 10.752], [8.31, 1.38, 14.672], [8.95, 6.271, 15.274], [0.412, 6.542, 22.624], [0.407, 8.984, 22.686], [9.161, 2.596, 22.263], [2.158, 6.591, 20.666], [3.907, 6.541, 22.623], [2.159, 1.344, 20.682], [2.158, 7.837, 22.255], [0.557, 4.253, 17.214], [9.318, 7.91, 16.734], [9.158, 9.316, 20.873], [2.764, 7.255, 14.408], [5.661, 2.596, 22.264], [4.006, 2.75, 18.745], [4.051, 4.299, 17.25], [7.426, 0.284, 19.04], [2.134, 6.916, 18.584], [5.655, 6.595, 20.665], [2.022, 8.424, 17.196], [0.411, 5.178, 21.148], [2.159, 4.062, 20.866], [7.41, 8.984, 22.688], [0.409, 3.74, 22.682], [7.466, 5.445, 19.067], [9.158, 7.84, 22.256], [7.316, 8.008, 18.49], [3.773, 0.223, 18.956], [6.925, 6.993, 14.992], [3.902, 5.493, 18.92], [0.394, 2.716, 18.609], [8.98, 6.899, 18.61], [3.909, 10.43, 21.164], [3.896, 8.093, 18.857], [9.162, 6.592, 20.669], [0.25, 9.306, 17.412], [7.41, 10.432, 21.166], [5.66, 4.066, 20.869], [7.41, 1.298, 22.641], [2.159, 2.594, 22.264], [0.409, 10.43, 21.164], [9.163, 4.062, 20.864], [7.412, 5.178, 21.145], [0.412, 1.297, 22.64], [3.907, 8.982, 22.684], [9.067, 1.535, 18.674], [3.91, 1.296, 22.639], [0.65, 5.362, 18.918], [2.242, 5.776, 16.822], [0.198, 4.888, 15.068], [0.349, 0.156, 18.992], [5.66, 9.32, 20.876], [7.412, 3.741, 22.678], [5.66, 1.348, 20.682], [5.658, 7.838, 22.255], [0.263, 7.91, 18.897], [5.688, 1.526, 18.476], [0.429, 9.685, 15.331], [3.909, 5.178, 21.147], [2.158, 9.317, 20.873], [9.21, 0.364, 16.92], [9.16, 1.343, 20.683], [5.412, 0.235, 16.961], [7.407, 6.544, 22.619], [9.548, 7.592, 14.01], [2.227, 1.744, 18.55], [7.784, 4.544, 15.288], [5.928, 5.643, 17.16], [3.908, 3.739, 22.68], [7.406, 4.203, 17.286], [3.812, 9.475, 17.246], [5.608, 7.008, 18.619], [2.976, 9.852, 15.048], [7.209, 9.262, 16.283], [9.212, 5.43, 17.21], [7.425, 2.747, 18.716], [6.749, 6.946, 13.44], [8.668, 0.868, 13.255], [2.316, 3.232, 16.984], [1.027, 4.495, 13.923], [6.571, 3.43, 13.729], [0.461, 1.75, 15.417], [3.799, 9.206, 12.699], [3.044, 6.236, 15.479], [10.345, 8.865, 14.039], [5.555, 6.516, 15.831], [1.7, 0.895, 13.559], [6.068, 7.974, 12.634]]}, "run_times": ["melt and quench of 2 cells with the learned potential PET-MAD, 64 runs (160 atoms): 2,404 to 5,234 s each on 4 vCPUs (AMD EPYC, Intel Xeon).", "r²SCAN relaxation, 128 runs (160 atoms): 104 to 851 s each on 16 vCPUs (AMD EPYC, Intel Xeon).", "HSE06 single point, 4 runs (160 atoms): 372 to 573 s each on 16 vCPUs (AMD EPYC, Intel Xeon)."]}